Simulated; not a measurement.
{"formula": "La2CuSnSe5", "space_group": "Cmc2_1", "property": "relaxed structure and formation energy", "method": {"name": "r²SCAN+rVV10", "program": "dft"}, "notes": ["A learned potential took the relaxation's first steps, and DFT finished it. No distortion of lower symmetry was looked for, except any that an order of spins or orbitals brings, so the crystal may be unstable against one.", "The values with spin–orbit coupling rest on a further run, with no atom moved. All the others leave it out.", "The hull is built from a list of measured and predicted phases of these elements, in the same method. Most of those were relaxed by a learned potential and then loosely by DFT, which in a few left the potential's cell as it was.", "In our tests the cohesive energies of 22 transition metals missed by 0.4 eV per atom on average, and a compound carries its elements' errors in proportion.", "The states at the Fermi level are averaged over about 0.1 eV.", "A label such as La1 counts that element's sites, in the structure's order.", "The formation energy is relative to double hcp La, fcc Cu, grey Sn and trigonal Se.", "Our list of phases has no other structure of this formula, so none was compared."], "values": {"formation_energy_eV_per_atom": -1.445, "energy_above_hull_meV_per_atom": 60, "cohesive_energy_eV_per_atom": 4.73, "band_gap_eV": 0.0, "states_at_fermi_level_per_eV_per_atom": 0.31, "unenhanced_sommerfeld_coefficient_mJ_per_K2_per_mol_of_atoms": 0.74, "density_g_per_cm3": 6.42, "volume_Å3_per_atom": 24.55, "magnetic_order": "none", "formation_energy_with_spin_orbit_eV_per_atom": -1.443, "band_gap_with_spin_orbit_eV": 0.0, "states_at_fermi_level_with_spin_orbit_per_eV_per_atom": 0.31, "dimensions_of_bonding": 3, "is_polar": true, "nearest_neighbours_Å": {"Cu–Se": 2.38, "Sn–Se": 2.73, "La–Se": 3.0}, "neighbours": {"La1 and La2": "8 Se at 3.00 to 3.30 Å [more Se from 4.17 Å]", "Cu": "4 Se (2 at 2.38, 1 at 2.40 and 1 at 2.50 Å) [CuSe₄ tetrahedron, angles 99 to 119°]", "Sn": "6 Se at 2.73 to 2.90 Å [SnSe₆ octahedron, angles 84 to 106°]", "Se1": "2 Cu at 2.38 Å (119° apart), 1 Sn at 2.73 Å and 2 La at 3.10 and 3.30 Å", "Se2 and Se3": "2 Sn at 2.86 to 2.89 Å and 3 La at 3.12 to 3.16 Å", "Se4": "1 Cu at 2.50 Å, 1 Sn at 2.90 Å and 4 La (2 at 3.13 and 2 at 3.18 Å)", "Se5": "1 Cu at 2.40 Å and 4 La (2 at 3.00 and 2 at 3.08 Å)"}, "shortest_distances_of_other_pairs_Å": {"La–Cu": 3.61, "La–Sn": 3.93, "Cu–Sn": 3.96}, "lowest_mixture_of_other_formulas": [{"formula": "La3CuSnSe7", "space_group": "P6_3", "share_of_atoms": 0.889, "formation_energy_eV_per_atom": -1.654, "structure_is_from": "the Materials Project"}, {"formula": "SnSe", "space_group": "Pnma", "share_of_atoms": 0.074, "formation_energy_eV_per_atom": -0.478, "structure_is_from": "the Materials Project"}, {"formula": "Cu", "share_of_atoms": 0.037}], "energy_above_that_mixture_meV_per_atom": 60}, "structure": {"cell": {"a": 4.11, "b": 17.538, "c": 12.261}, "sites": [["La", "4a", 0, 0.1155, 0], ["La", "4a", 0, 0.1179, 0.3804], ["Cu", "4a", 0, 0.4956, 0.7013], ["Sn", "4a", 0, 0.1882, 0.6851], ["Se", "4a", 0, 0.0385, 0.6244], ["Se", "4a", 0, 0.2923, 0.0254], ["Se", "4a", 0, 0.297, 0.35], ["Se", "4a", 0, 0.3533, 0.6873], ["Se", "4a", 0, 0.4934, 0.3963]], "relaxed_in": "r²SCAN+rVV10", "before_relaxation": {"source": "a calculated one from the Alexandria database", "space_group": "Cmc2_1", "cell": {"a": 4.129, "b": 17.735, "c": 12.398}, "sites": [["La", "4a", 0, 0.116, 0], ["La", "4a", 0, 0.1177, 0.3795], ["Cu", "4a", 0, 0.4955, 0.6995], ["Sn", "4a", 0, 0.1878, 0.6849], ["Se", "4a", 0, 0.0377, 0.6191], ["Se", "4a", 0, 0.2927, 0.0228], ["Se", "4a", 0, 0.2968, 0.3531], ["Se", "4a", 0, 0.3532, 0.687], ["Se", "4a", 0, 0.4932, 0.3944]]}}, "notes_on_the_results": {"notes": ["Through its 8 Se, La1 shares faces with 3 La, edges with 3 La, 2 Cu and 3 Sn, and corners with 4 La, 2 Cu and 3 Sn. Through its 8 Se, La2 shares faces with 3 La and 1 Sn, edges with 3 La, 2 Cu and 2 Sn, and corners with 4 La, 2 Cu and 2 Sn. Through its 4 Se, Cu shares edges with 4 La, and corners with 4 La, 2 Cu (Cu–Se–Cu 119°) and 3 Sn. Through its 6 Se, Sn shares a face with 1 La, edges with 5 La and 2 Sn, and corners with 5 La and 3 Cu.", "No lower state came from starting with parallel spins."], "on_the_method": {"known_error": "On compounds with a large volume per atom in our tests, it missed measured formation enthalpies by 0.06 eV per atom and volumes by 1.7% on average. Its competing phases and elements may have used any of our builds. Put on one zero, their energies agreed within 0.13 meV per atom in nine of ten, but about one magnetic run in fifty ended in another state."}}, "run_times": {"relaxation_and_ground_state": ["The learned potential PET-MAD, first guess at the structure, which DFT may not use (18 atoms): 12 s on 4 vCPUs (AMD EPYC).", "r²SCAN+rVV10 single point (18 atoms, 24 k-points, spin-polarised): 57 s on 4 vCPUs (Intel Xeon).", "r²SCAN+rVV10 single point, 4 runs (18 atoms): from 11 s (80 k-points, light settings) to 39 s (80 k-points, spin-polarised, light settings) on 16 vCPUs (Intel Xeon), summing to 1.7 min.", "r²SCAN+rVV10 relaxation, 2 runs (18 atoms): 50 s (192 k-points, 5 steps) and 52 s (120 k-points, 7 steps) on 16 vCPUs.", "r²SCAN+rVV10 single point with band energies (18 atoms, 120 k-points, bands at 118 k-points): 60 s on 16 vCPUs (Intel Xeon).", "r²SCAN+rVV10 single point with density of states (18 atoms, 81 k-points, 648-point k-mesh for the density of states): 51 s on 16 vCPUs (Intel Xeon).", "r²SCAN+rVV10+SOC single point with density of states (18 atoms, 81 k-points, 648-point k-mesh for the density of states): 3.6 min on 16 vCPUs (Intel Xeon).", "Together these used 2.4 vCPU-hours."]}}